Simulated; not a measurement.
{"formula": "Tl2TaF7", "space_group": "C2/c", "property": "Bader charges", "method": {"name": "r²SCAN, with Bader's analysis of the density", "program": "our DFT code", "known_error": "In our tests on over 100 crystals, our DFT code's and VASP's mean charges of an element differed by 0.01 e in the median, and by about 0.3 e at most, in perchlorates, where our DFT code's match a calculation with all the electrons."}, "notes": ["A Bader charge is not an oxidation state: in a salt it's usually smaller, and in an alloy it also counts how the atoms share the space.", "Our own script averages the atoms' charges, and gives any maximum of the density on a bond between two like atoms of a non-metal or metalloid to those atoms.", "The values leave out spin–orbit coupling.", "The remaining notes are on the crystal's structure and ground state.", "The gap of a halide in r²SCAN is typically 25 to 35% too narrow, by our tests.", "With spin–orbit coupling a gap in r²SCAN is usually too narrow, so it needn't be nearer the real one than the gap without."], "values": {"mean_charges_e": {"Tl": 0.92, "Ta": 3.28, "F": -0.73}, "mean_basin_volumes_Å3": {"Tl": 30.2, "Ta": 8.5, "F": 14.4}}, "structure": {"cell": {"a": 14.087, "b": 6.923, "c": 9.324, "beta": 131.62}, "sites": [["Tl", "8f", 0.1711, 0.0411, 0.2513], ["Ta", "4e", 0, 0.5714, 0.25], ["F", "4e", 0, 0.8636, 0.25], ["F", "8f", 0.0781, 0.367, 0.0115], ["F", "8f", 0.1085, 0.3429, 0.3923], ["F", "8f", 0.1563, 0.3645, 0.8054]], "relaxed_in": "r²SCAN", "starting_structure": "a calculated one from the Alexandria database"}, "ground_state": {"method": "r²SCAN", "program": "our DFT code", "energy_above_hull_meV_per_atom": 10, "magnetic_order": "none"}, "notes_on_the_results": {"notes": ["The remaining notes are on the crystal's structure and ground state.", "The crystal lies 10 meV per atom above another structure of this formula, one built by analogy with a form of K₂TaF₇, in space group P2_1/c."]}, "run_times": {"this_property": ["Our DFT code, r²SCAN single point with Bader charges (20 atoms, 135 k-points): 13 s on 16 vCPUs (Intel Xeon)."]}}